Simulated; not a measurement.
{"formula": "ZrRh3B", "space_group": "Pm-3m", "property": "surface energy and work function", "of": {"face": "(1 1 0)", "terminations": ["2 Rh, with ZrRhB at 1.45 Å beneath it as cut", "ZrRhB, with 2 Rh at 1.45 Å beneath it as cut"]}, "method": {"name": "r²SCAN on a slab", "program": "dft", "known_error": "In our r²SCAN tests, work functions were 0.2 eV too low on average and up to 0.7 (37 faces of 16 crystals), and five elements' mean surface energies within 21% of measurement; compounds' are untested."}, "notes": ["The surface stress is rough: in our test on one face of a metal, it went from 0.8 to 1.9 N/m with the mesh and the thickness.", "The cut breaks 25.1 Rh–Rh (2.91 Å), 25.1 Zr–Rh (2.91 Å) and 8.4 Rh–B (2.06 Å) bonds per nm², for the two new faces together.", "The slab's two sides differ, so its energy and stress are their means, and any pair of numbers is in the order of the terminations.", "The slab is bare and stoichiometric. A learned potential (PET-OMat) chose its cut and starting positions, from which r²SCAN relaxed it, with its middle held. A reconstruction may have been missed, and no other thickness was tried."], "structure": {"cell": {"a": 4.11}, "sites": [["Zr", "1a", 0, 0, 0], ["Rh", "3c", 0, 0.5, 0.5], ["B", "1b", 0.5, 0.5, 0.5]], "relaxed_in": "r²SCAN", "starting_structure": "a calculated one from the Materials Project", "slab": {"atoms": 25, "thickness_A": 14.5, "surface_cell": {"a": 4.11, "b": 5.81, "gamma": 90.0}}}, "values": {"mean_surface_energy_J_per_m2": 2.46, "work_function_eV": [3.97, 4.1], "mean_tensile_surface_stress_averaged_over_directions_N_per_m": 2.2, "outer_atoms_move_out_from_slab_middle_A": [{"Rh": -0.18}, {"Rh": -0.17, "B": 0.22, "Zr": -0.25}]}, "ground_state": {"method": "r²SCAN", "program": "dft", "energy_above_hull_meV_per_atom": 36, "magnetic_order": "none"}, "notes_on_the_results": {"notes": ["Another cut of this face gives 2.3 J/m²."]}, "run_times": {"this_property": ["The learned potential PET-OMat, first guess at the structure, which DFT may not use (5 atoms): 10 s on 4 vCPUs (AMD EPYC).", "The learned potential PET-OMat, screening and relaxations of candidate slabs, 3 runs (at most 112 atoms): from 40 s (1 face) to 2.2 min (7 faces) on 16 vCPUs (AMD EPYC), summing to 4.0 min.", "r²SCAN relaxation in a fixed cell, 2 runs (cell with vacuum): 33 s (20 atoms, 81 k-points, 6 steps) and 2.9 min (40 atoms, 45 k-points, 5 steps) on 4 vCPUs.", "r²SCAN relaxation in a fixed cell, 2 runs (cell with vacuum, 7 steps): 79 s (50 atoms, 35 k-points) and 83 s (60 atoms, 28 k-points) on 16 vCPUs.", "r²SCAN single point, 4 runs: from 20 s (20 atoms, 196 k-points, cell with vacuum) to 1.7 min (60 atoms, 60 k-points, cell with vacuum) on 16 vCPUs (AMD EPYC), summing to 3.9 min.", "r²SCAN single point, 3 runs: from 10 s (5 atoms, 3,136 k-points) to 1.7 min (10 atoms, 1,610 k-points) on 4 vCPUs, summing to 2.4 min.", "r²SCAN single point (50 atoms, 70 k-points, cell with vacuum): 4 s on one H100 GPU.", "r²SCAN relaxation in a fixed cell, 2 runs (cell with vacuum): 27 s (30 atoms, 49 k-points, 5 steps) and 44 s (25 atoms, 63 k-points, 6 steps) on 16 vCPUs (AMD EPYC).", "r²SCAN single point, 2 runs (cell with vacuum): 28 s (30 atoms, 100 k-points) and 50 s (25 atoms, 140 k-points) on 16 vCPUs (AMD EPYC).", "r²SCAN single point, 2 runs (5 atoms): 28 s (2,800 k-points) and 34 s (3,220 k-points) on 4 vCPUs (AMD EPYC).", "Together these used 4.0 vCPU-hours and 4 s of an H100.", "These runs were for 6 cuts of its faces together."]}}